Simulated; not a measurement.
{"formula": "Pd8Zn2Se", "space_group": "Immm", "property": "Bader charges", "method": {"name": "r²SCAN, with Bader's analysis of the density", "program": "our DFT code", "known_error": "In our tests on over 100 crystals, our DFT code's and VASP's mean charges of an element differed by 0.01 e in the median, and by about 0.3 e at most, in perchlorates, where our DFT code's match a calculation with all the electrons."}, "notes": ["Sites are numbered by element in the order of the structure's list, and are given only where an element's atoms differ by 0.05 e or more.", "A Bader charge is not an oxidation state: in a salt it's usually smaller, and in an alloy it also counts how the atoms share the space.", "Our own script averages the atoms' charges, and gives any maximum of the density on a bond between two like atoms of a non-metal or metalloid to those atoms.", "Electrons between the atoms, as in an electride, count as an atom's unless the density has a maximum there."], "values": {"mean_charges_e": {"Pd": -0.13, "Zn": 0.54, "Se": -0.07}, "charges_of_unlike_sites_e": {"Pd1": -0.06, "Pd2": -0.16, "Pd3": -0.14}, "mean_basin_volumes_Å3": {"Pd": 16.3, "Zn": 11.4, "Se": 15.0}}, "structure": {"cell": {"a": 4.444, "b": 5.654, "c": 13.371}, "sites": [["Pd", "4g", 0, 0.2594, 0], ["Pd", "4i", 0, 0, 0.1835], ["Pd", "8l", 0, 0.2395, 0.356], ["Zn", "4j", 0.5, 0, 0.3165], ["Se", "2b", 0, 0.5, 0.5]], "relaxed_in": "r²SCAN", "starting_structure": "a calculated one from the Alexandria database"}, "ground_state": {"method": "r²SCAN", "program": "our DFT code", "energy_above_hull_meV_per_atom": 55, "magnetic_order": "none"}, "notes_on_the_results": {"notes": ["The remaining notes are on the crystal's structure and ground state.", "Another structure of this formula, one from OQMD in space group P4/mmm, lies 30 meV per atom below the crystal."]}, "run_times": {"this_property": ["Our DFT code, r²SCAN single point with Bader charges (11 atoms, 540 k-points): 68 s on 4 vCPUs (Intel Xeon)."]}}